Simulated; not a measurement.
{"material": "amorphous SiO₂/largely crystalline HfO₂ with an oxide layer of 50% Dy and 50% Ga", "family": "dipole layers between amorphous silica and largely crystalline hafnia", "design": {"dopant": "Ga", "codopant": "Dy", "share": 50}, "added_cations_1e14_per_cm2": {"Dy": 3.63, "Ga": 3.63}, "method": "Learned potentials made this structure. NEP89 quenched the two films, and PET-MAD relaxed them, and then, with every mass set to 25 u, melted the middle of the stack at 5000 K, held it at 3200 K for 4.5 ps, cooled it to 1400 K in 9 ps and then to 100 K, and relaxed it. r²SCAN in our DFT code at 500 eV (PAW, Γ point, dipole correction) then relaxed it for up to 12 steps, towards 0.12 eV/Å. Atoms tagged 0 stayed where the potentials put them, and those tagged 2 moved as one body. The undoped stacks' and crystalline oxides' values were calculated beforehand in our DFT code, with the same PAW files. A threshold shift is the vacuum step of a blank, which is the same stack with a layer of HfO₂, less this stack's. The learned potential is poor for open 4f shells, so it melted Y in place of Dy, and only the DFT relaxation tells the two apart. There Dy is trivalent, with its 4f electrons held in the core, so their levels are left out of the gap.", "check_against_measurements": "This method missed its check: for six elements, differences between mean shifts were 0.32 V off, where 0.25 was allowed and predicting no change gives 0.44. That supports a large change's direction, and not its size. The other quantities are unchecked. Measured with Dy alone, in other stacks: about −0.25 V from a 1 nm cap, of which an unknown share reached the interface (Van Elshocht et al., Journal of Vacuum Science and Technology B 27, 209, 2009). No measured shift was compared for Ga.", "limits": "There is no silicon channel, gate metal or fixed charge, and the layer was put at the interface by hand. The potentials have no explicit long-range electrostatics. PET-MAD's energies favour large dipoles more than r²SCAN's do, so it probably exaggerates differences between layers. The slab's free faces can set its gap. The melt's height is fixed by an assumed volume for each oxide, which the added thickness mostly repeats.", "note": "This is one small glass. Its step scatters from glass to glass by 0.6 to 1.2 V, depending on the layer, so only the mean of many is a prediction. A state's shares are as our DFT code divides it among the atoms, and another division would give other shares.", "caution": "Some of these results are doubtful; see the notes after them.", "zero_of_the_shifts": "The blank only adds HfO₂ to HfO₂, which should shift nothing, yet its vacuum step lies 0.26 ± 0.05 V from that of the stack with no layer, for an unknown cause. So the zero of these shifts is unsure by about that much, and those from the blank were mostly more negative than the measured ones. This layer's mean shift is negative from the blank and positive from the stack with no layer, so the calculation doesn't show which way it moves a threshold.", "threshold_shift_of_all_cells_V": {"mean": -0.204, "standard_error": 0.069, "cells": 127, "mean_from_the_stack_with_no_layer": 0.061}, "r2SCAN": {"vacuum_step_hafnia_less_silica_eV": -2.23, "slab_gap_eV": 3.869, "highest_filled_state_shares": {"O": 0.95, "Si": 0.03, "Hf": 0.0, "Ga": 0.0, "Dy": 0.01}, "lowest_empty_state_shares": {"O": 0.39, "Si": 0.0, "Hf": 0.6, "Ga": 0.0, "Dy": 0.01}, "threshold_shift_V": 0.585, "largest_force_left_eV_per_angstrom": 0.067, "dopants": {"Dy": {"effective_coordination_number": 5.29, "oxygen_bond_angstrom": 2.287, "share_of_its_oxygens_on_Si": 0.42, "share_of_its_oxygens_on_Hf": 0.58}, "Ga": {"effective_coordination_number": 3.91, "oxygen_bond_angstrom": 1.85, "share_of_its_oxygens_on_Si": 0.47, "share_of_its_oxygens_on_Hf": 0.47}}, "Si_O_Si_bridges": 42, "oxygens_on_one_Si": 12, "O_O_bonds": 0}, "structure_from_the_learned_potentials": {"cell_angstrom": [10.5, 10.5, 29.0], "elements": "O O O O O O Si Si Si O O O Si O Si Si Si Si O O O O O Si O O O Si O O Si O O O Si O O O Si O O Si O O O O O Si Si O Si O O O O O Si O O Si O Si O Si Si Si O O Si O O O O Hf Hf O Hf Hf O O Hf O O O Hf O O O O O O O Hf O Hf O O O O O Hf Hf O O O Hf Hf Hf O Hf O Hf O O O Hf O Hf O O O O O Hf O O O O O Hf O O Hf O Hf O O O Hf O O Hf Hf O Ga O Ga Dy O O O O Ga O O Ga O O Dy O Dy Dy O O", "tags": "11001100000011010001100001110101101101101100000100001011100001010101011112222112122221212122212121222122211211112112121221211112221211111111221211111111111111111111", "positions_angstrom": [[2.617, 4.65, 13.128], [3.207, 5.605, 10.675], [2.245, 6.961, 5.968], [9.739, 0.756, 5.181], [1.506, 0.518, 10.996], [0.198, 0.675, 17.102], [4.377, 3.445, 6.749], [8.325, 4.834, 6.529], [2.793, 5.748, 6.896], [3.972, 4.904, 6.117], [1.731, 2.239, 8.819], [9.006, 8.667, 5.509], [7.92, 7.697, 15.789], [5.631, 7.335, 12.49], [6.05, 4.673, 8.757], [9.456, 2.586, 11.526], [5.438, 9.182, 6.585], [8.047, 7.608, 6.306], [8.058, 1.578, 6.952], [2.716, 2.646, 11.317], [4.097, 8.02, 10.39], [2.16, 9.079, 7.718], [0.265, 2.458, 6.757], [9.608, 6.411, 8.54], [4.755, 3.789, 8.309], [6.663, 3.761, 10.003], [2.974, 7.344, 12.626], [0.0, 10.419, 10.99], [3.973, 8.956, 5.91], [8.737, 5.557, 12.542], [6.451, 1.424, 6.829], [7.883, 2.742, 12.079], [5.502, 1.796, 11.786], [10.213, 9.863, 7.388], [9.809, 5.446, 11.383], [9.905, 3.914, 10.751], [1.187, 9.284, 5.31], [5.577, 6.061, 9.406], [5.768, 0.169, 11.948], [9.506, 5.06, 7.642], [9.319, 6.276, 10.091], [2.409, 5.904, 12.071], [5.422, 9.258, 8.228], [1.712, 4.614, 7.368], [3.032, 2.526, 6.635], [6.487, 8.022, 6.179], [5.645, 2.652, 6.117], [4.045, 6.57, 9.66], [9.346, 2.083, 6.091], [3.34, 6.514, 8.208], [2.411, 8.58, 6.182], [6.914, 4.845, 7.376], [8.117, 6.101, 15.644], [8.411, 7.38, 7.915], [0.15, 9.346, 9.802], [9.526, 1.214, 10.669], [2.458, 1.548, 10.149], [0.404, 7.352, 8.311], [8.251, 6.157, 5.592], [1.647, 2.975, 7.39], [6.047, 0.08, 6.026], [4.33, 8.115, 12.032], [5.942, 1.275, 8.362], [6.353, 3.177, 11.489], [10.173, 9.781, 5.767], [5.216, 0.076, 9.174], [8.738, 3.546, 5.608], [3.752, 0.671, 9.617], [0.667, 8.96, 8.332], [5.697, 4.223, 12.514], [4.509, 9.73, 12.417], [6.127, 10.195, 10.453], [7.815, 8.127, 14.218], [2.174, 4.475, 22.287], [9.172, 4.469, 22.293], [0.423, 0.334, 21.995], [0.428, 7.059, 23.388], [5.244, 1.573, 16.843], [4.791, 2.197, 19.058], [7.426, 5.584, 22.008], [10.054, 7.697, 19.804], [7.426, 0.335, 22.002], [5.677, 5.915, 23.819], [0.407, 3.056, 21.804], [3.924, 1.806, 23.388], [9.278, 5.523, 20.31], [2.173, 0.666, 23.805], [1.991, 2.512, 14.604], [5.671, 3.103, 23.772], [2.178, 7.165, 19.81], [2.183, 8.359, 23.751], [3.942, 8.308, 21.8], [0.419, 1.807, 23.387], [8.45, 4.05, 18.599], [3.932, 7.061, 23.387], [1.192, 3.621, 17.556], [9.178, 8.356, 23.765], [3.809, 5.329, 18.265], [2.178, 5.919, 23.811], [2.166, 3.106, 23.754], [5.678, 9.721, 22.284], [0.111, 4.254, 19.25], [9.174, 0.661, 23.813], [3.927, 0.335, 21.993], [5.682, 8.357, 23.763], [6.563, 9.017, 18.556], [3.937, 6.402, 19.995], [5.677, 4.47, 22.296], [4.884, 5.715, 15.139], [3.962, 0.41, 19.587], [2.327, 1.479, 18.753], [7.802, 4.288, 16.52], [5.669, 0.66, 23.811], [9.516, 9.703, 20.153], [2.033, 4.304, 20.046], [7.422, 1.807, 23.395], [5.758, 10.014, 20.15], [9.173, 9.72, 22.286], [5.242, 7.491, 18.983], [9.181, 5.913, 23.817], [3.932, 3.056, 21.807], [0.252, 6.161, 18.386], [3.93, 5.583, 22.003], [4.817, 6.572, 16.866], [5.467, 1.582, 14.913], [4.817, 10.289, 17.811], [5.648, 5.01, 20.263], [9.165, 3.104, 23.771], [7.42, 3.054, 21.81], [2.176, 9.725, 22.28], [3.051, 7.48, 16.848], [0.424, 5.582, 22.002], [3.163, 3.383, 18.515], [6.973, 2.422, 17.231], [0.599, 0.29, 19.203], [0.564, 8.791, 18.427], [6.479, 8.036, 16.616], [6.506, 5.438, 17.648], [0.643, 2.413, 16.067], [9.991, 2.075, 19.397], [0.422, 8.306, 21.802], [7.43, 7.061, 23.394], [7.343, 5.678, 19.457], [7.432, 8.305, 21.805], [9.157, 10.23, 16.647], [8.032, 7.599, 19.149], [8.554, 9.611, 13.45], [6.871, 5.952, 13.489], [7.833, 0.027, 17.988], [9.361, 3.122, 15.738], [9.946, 9.688, 12.319], [2.239, 9.979, 20.189], [1.694, 2.973, 12.804], [8.834, 0.289, 14.931], [3.902, 3.03, 16.638], [1.699, 7.335, 17.981], [7.074, 0.106, 12.914], [9.125, 8.429, 16.531], [7.837, 1.943, 19.277], [6.784, 3.895, 14.89], [7.561, 1.953, 14.253], [4.374, 3.729, 14.4], [10.393, 2.506, 12.852], [0.809, 5.924, 11.803]]}, "structure_after_r2SCAN": {"cell_angstrom": [10.5, 10.5, 29.0], "elements": "O O O O O O Si Si Si O O O Si O Si Si Si Si O O O O O Si O O O Si O O Si O O O Si O O O Si O O Si O O O O O Si Si O Si O O O O O Si O O Si O Si O Si Si Si O O Si O O O O Hf Hf O Hf Hf O O Hf O O O Hf O O O O O O O Hf O Hf O O O O O Hf Hf O O O Hf Hf Hf O Hf O Hf O O O Hf O Hf O O O O O Hf O O O O O Hf O O Hf O Hf O O O Hf O O Hf Hf O Ga O Ga Dy O O O O Ga O O Ga O O Dy O Dy Dy O O", "tags": "11001100000011010001100001110101101101101100000100001011100001010101011112222112122221212122212121222122211211112112121221211112221211111111221211111111111111111111", "positions_angstrom": [[2.815, 4.731, 13.116], [3.335, 5.666, 10.682], [2.245, 6.961, 5.968], [9.739, 0.756, 5.181], [1.672, 0.585, 11.031], [0.697, 0.801, 16.951], [4.377, 3.445, 6.749], [8.325, 4.834, 6.529], [2.793, 5.748, 6.896], [3.972, 4.904, 6.117], [1.731, 2.239, 8.819], [9.006, 8.667, 5.509], [8.436, 7.802, 15.687], [5.865, 7.382, 12.392], [6.05, 4.673, 8.757], [9.696, 2.662, 11.414], [5.438, 9.182, 6.585], [8.047, 7.608, 6.306], [8.058, 1.578, 6.952], [2.872, 2.743, 11.224], [4.206, 8.074, 10.377], [2.16, 9.079, 7.718], [0.265, 2.458, 6.757], [9.608, 6.411, 8.54], [4.755, 3.789, 8.309], [6.743, 3.783, 9.949], [3.203, 7.401, 12.658], [0.18, 10.487, 10.97], [3.973, 8.956, 5.91], [8.993, 5.478, 12.553], [6.451, 1.424, 6.829], [8.11, 2.8, 11.924], [5.683, 1.854, 11.773], [10.213, 9.863, 7.388], [10.021, 5.494, 11.354], [10.194, 3.988, 10.668], [1.187, 9.284, 5.31], [5.622, 6.089, 9.364], [5.965, 0.226, 11.936], [9.506, 5.06, 7.642], [9.381, 6.302, 10.111], [2.583, 5.995, 12.084], [5.422, 9.258, 8.228], [1.712, 4.614, 7.368], [3.032, 2.526, 6.635], [6.487, 8.022, 6.179], [5.645, 2.652, 6.117], [4.108, 6.629, 9.626], [9.346, 2.083, 6.091], [3.34, 6.514, 8.208], [2.411, 8.58, 6.182], [6.914, 4.845, 7.376], [8.668, 6.219, 15.577], [8.411, 7.38, 7.915], [0.281, 9.387, 9.814], [9.731, 1.28, 10.583], [2.564, 1.602, 10.112], [0.404, 7.352, 8.311], [8.251, 6.157, 5.592], [1.647, 2.975, 7.39], [6.047, 0.08, 6.026], [4.538, 8.161, 12.006], [5.942, 1.275, 8.362], [6.546, 3.212, 11.443], [10.173, 9.781, 5.767], [5.266, 0.068, 9.179], [8.738, 3.546, 5.608], [3.818, 0.678, 9.616], [0.667, 8.96, 8.332], [5.985, 4.282, 12.501], [4.734, 9.765, 12.444], [6.236, 10.229, 10.429], [8.149, 8.175, 14.127], [2.778, 4.722, 22.159], [9.775, 4.716, 22.165], [1.026, 0.581, 21.868], [1.032, 7.306, 23.261], [5.761, 1.749, 16.714], [5.312, 2.396, 18.951], [8.03, 5.831, 21.881], [10.654, 7.886, 19.686], [8.03, 0.582, 21.874], [6.281, 6.162, 23.692], [1.011, 3.303, 21.677], [4.528, 2.053, 23.26], [9.877, 5.708, 20.188], [2.776, 0.913, 23.678], [2.365, 2.566, 14.5], [6.275, 3.35, 23.645], [2.733, 7.357, 19.685], [2.787, 8.606, 23.624], [4.546, 8.555, 21.672], [1.023, 2.054, 23.26], [9.012, 4.212, 18.493], [4.536, 7.308, 23.26], [1.73, 3.82, 17.444], [9.782, 8.603, 23.638], [4.375, 5.508, 18.144], [2.782, 6.166, 23.684], [2.77, 3.352, 23.627], [6.282, 9.968, 22.156], [0.679, 4.424, 19.13], [9.778, 0.908, 23.685], [4.531, 0.582, 21.866], [6.286, 8.604, 23.635], [7.146, 9.182, 18.461], [4.501, 6.597, 19.86], [6.281, 4.717, 22.168], [5.317, 5.814, 15.058], [4.546, 0.596, 19.449], [2.891, 1.632, 18.543], [8.313, 4.421, 16.411], [6.273, 0.908, 23.683], [10.121, 9.896, 20.036], [2.608, 4.501, 19.923], [8.026, 2.054, 23.267], [6.358, 10.234, 20.031], [9.777, 9.967, 22.158], [5.793, 7.699, 18.88], [9.785, 6.16, 23.689], [4.536, 3.303, 21.679], [0.818, 6.346, 18.254], [4.534, 5.83, 21.876], [5.363, 6.742, 16.748], [5.924, 1.767, 14.796], [5.408, 10.468, 17.693], [6.231, 5.229, 20.145], [9.769, 3.351, 23.643], [8.024, 3.301, 21.682], [2.78, 9.972, 22.152], [3.635, 7.696, 16.756], [1.028, 5.828, 21.875], [3.705, 3.568, 18.385], [7.485, 2.56, 17.156], [1.179, 0.467, 19.043], [1.132, 8.973, 18.287], [7.03, 8.172, 16.545], [7.043, 5.596, 17.552], [1.125, 2.562, 16.022], [10.567, 2.251, 19.246], [1.026, 8.553, 21.675], [8.034, 7.308, 23.267], [7.932, 5.849, 19.327], [8.036, 8.552, 21.677], [9.653, 10.363, 16.511], [8.621, 7.773, 19.035], [8.763, 9.718, 13.401], [7.154, 6.059, 13.441], [8.427, 0.178, 17.916], [9.85, 3.229, 15.656], [10.166, 9.785, 12.313], [2.817, 10.202, 20.067], [1.915, 3.046, 12.742], [9.089, 0.399, 14.863], [4.392, 3.196, 16.512], [2.255, 7.507, 17.842], [7.312, 0.209, 12.848], [9.667, 8.568, 16.35], [8.398, 2.1, 19.162], [7.237, 4.046, 14.836], [8.021, 2.146, 14.105], [4.694, 3.829, 14.303], [10.587, 2.573, 12.781], [0.983, 6.056, 11.796]]}, "notes_on_the_results": {"known_limit": "Where our DFT code holds a lanthanide's 4f shell in the core, it uses pslibrary's PAW files with an added f projector. That projector was set by agreement with VASP, so a repeat in VASP isn't wholly independent. "}, "run_times": ["melt and quench of 2 cells with the learned potential PET-MAD, 64 runs (164 atoms): 2,379 to 7,115 s each on 4 vCPUs (AMD EPYC, Intel Xeon).", "r²SCAN relaxation in our DFT code, 128 runs (164 atoms): 133 to 1,207 s each on 16 vCPUs (AMD EPYC, Intel Xeon).", "HSE06 single point in our DFT code, 4 runs (164 atoms): 446 to 975 s each on 16 vCPUs (AMD EPYC, Intel Xeon)."]}